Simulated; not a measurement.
{"formula": "Rb2AgBrF3", "space_group": "Amm2", "property": "orbital make-up of the electronic states", "method": {"name": "r²SCAN, with Löwdin's projections of the states", "program": "our DFT code", "known_error": "In our tests on 61 crystals, our DFT code and VASP agreed within 0.05 eV on a centre and 1 point on a share nine times in ten, but another choice of orbitals often changes a share by 10 to 60% of itself, and typically moves a centre by 0.1 eV, or by 0.3 for an early metal's d and 0.7 for a metal's p."}, "notes": ["Our DFT code projects the states on free atoms' orbitals, made orthogonal by Löwdin's method, and our own script averages over energy, so counts and shares are approximate.", "A shell's centre is the mean energy of the middle 80% of its filled states, over all its element's atoms, and its marks are the means around their 10% and 90% points. Its count includes its share of the bonds, so a formally empty shell has one too.", "What a shell has below the lowest energy that is counted, as in the 2s bands of N, O and F, is left out, so its count can be short.", "Energies are from the valence-band top, and states are counted down to −12 eV, or −17 for Rb 4p. A shell may have gaps between its marks, so its centre is a mean and needn't be a level. Weight in a distant band can pull a mark far out, and the centre too.", "The shares of the highest filled and the lowest empty state are means over any states that are degenerate with them. Those within 0.3 eV can differ, since a flatter band nearby can outweigh that state.", "The rest of the states lies in shells that aren't named, such as most elements' outer s, or in no orbital, as between the atoms. Most metals' empty p shells aren't projected on, so their neighbours' counts and shares take in part of that weight.", "These states are calculated without spin–orbit coupling, which would split Br 4p and Rb 4p.", "The remaining notes are on the crystal's structure and ground state.", "r²SCAN can choose the wrong magnetic order, or give one to a crystal that really has none."], "caution": "The crystal's structure or ground state is in some doubt; see the notes after the results.", "values": {"filled_shells": {"Rb 4p": {"electrons_per_atom": 6.0, "centre_eV": -9.18, "lower_mark_eV": -9.4, "upper_mark_eV": -9.0}, "Ag 4d": {"electrons_per_atom": 9.4, "centre_eV": -3.48, "lower_mark_eV": -5.0, "upper_mark_eV": -1.6}, "Br 4p": {"electrons_per_atom": 5.5, "centre_eV": -1.33, "lower_mark_eV": -3.2, "upper_mark_eV": -0.2}, "F 2p": {"electrons_per_atom": 5.7, "centre_eV": -3.09, "lower_mark_eV": -4.8, "upper_mark_eV": -2.0}}, "shares_within_0.3_eV_of_the_valence_band_top_percent": {"Br 4p": 51, "Ag 4d": 24, "F 2p": 23, "the rest": 2}, "shares_within_0.3_eV_of_the_conduction_band_bottom_percent": {"Ag 4d": 44, "F 2p": 32, "Br 4p": 22, "the rest": 3}, "shares_of_the_highest_filled_state_percent": {"Br 4p": 95, "Ag 4d": 4, "F 2p": 1}, "shares_of_the_lowest_empty_state_percent": {"Ag 4d": 45, "F 2p": 31, "Br 4p": 21, "the rest": 3}}, "structure": {"cell": {"a": 3.781, "b": 10.711, "c": 8.031}, "sites": [["Rb", "4d", 0, 0.2005, 0], ["Ag", "2b", 0.5, 0, 0.3031], ["Br", "2b", 0.5, 0, 0.6136], ["F", "2b", 0.5, 0, 0.0408], ["F", "4e", 0.5, 0.1939, 0.2828]], "relaxed_in": "r²SCAN", "starting_structure": "a calculated one from the Open Quantum Materials Database"}, "ground_state": {"method": "r²SCAN", "program": "our DFT code", "energy_above_hull_meV_per_atom": 26, "magnetic_order": "antiferromagnetic"}, "notes_on_the_results": {"notes": ["The highest energy at which Rb 4p holds most of the states is −8.81 eV, and the next band begins 3.00 eV above that.", "The remaining notes are on the crystal's structure and ground state.", "Without a U, the gap in r²SCAN of a compound with moments on an open d shell can be several times too narrow."]}, "run_times": {"this_property": ["Our DFT code, r²SCAN single point with density of states (14 atoms, 5×5×5 k-mesh, 9×9×9 k-mesh for the density of states, spin-polarised): 2.1 min on 16 vCPUs (Intel Xeon)."]}}